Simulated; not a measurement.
{"formula": "GdSbTe", "space_group": "P4/nmm", "property": "band gap", "method": {"name": "HSE06, without phonons or spin–orbit coupling", "program": "dft", "known_error": "In our tests HSE06 left no gap in two magnets that are measured to have one of about 1 eV or more."}, "notes": ["The calculation keeps the crystal's symmetry, so it could miss a gap that needs orbitals or charges to order, or atoms to pair."], "caution": "The crystal's structure or ground state is in some doubt; see the notes after the results.", "values": {"band_gap_eV": 0.0}, "structure": {"origin_choice": 2, "cell": {"a": 4.267, "c": 9.335}, "sites": [["Gd", "2c", 0.25, 0.25, 0.2768], ["Sb", "2a", 0.75, 0.25, 0], ["Te", "2c", 0.25, 0.25, 0.6242]], "relaxed_in": "r²SCAN+rVV10", "starting_structure": "a calculated one from the Alexandria database"}, "ground_state": {"method": "r²SCAN+rVV10", "program": "dft", "energy_above_hull_meV_per_atom": 0, "band_gap_eV": 0.0, "band_gap_with_spin_orbit_eV": 0.0, "magnetic_order": "antiferromagnetic"}, "notes_on_the_results": {"notes": ["The valence and conduction bands overlap, by at least 0.30 eV.", "The remaining notes are on the crystal's structure and ground state.", "r²SCAN+rVV10 can choose the wrong magnetic order in a metal."]}, "run_times": {"this_property": ["HSE06 single point with band energies, 2 runs (12 atoms, 72 k-points, bands at 10 k-points, spin-polarised): 45 to 46 s each on 32 vCPUs (AMD EPYC).", "PBEsol+U single point, 2 runs (12 atoms, 8 k-points, spin-polarised): 6 to 7 s each on 4 vCPUs (AMD EPYC).", "PBEsol+U search for the lowest filling of the orbitals (12 atoms, 8 k-points, spin-polarised, light settings): 30 s on 4 vCPUs (AMD EPYC).", "Together these used 51 vCPU-minutes."]}}